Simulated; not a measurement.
{"formula": "Mg2MnF6", "space_group": "P-31m", "property": "phonon spectrum", "method": {"name": "harmonic phonons by finite displacements in r²SCAN+U", "program": "The DFT code for the forces and phonopy 4.13 for the interpolation, with our own scripts for the force constants and sums", "known_error": "In our tests of r²SCAN on magnetic insulators, mostly with a U, the highest optical frequency at Γ, without any longitudinal shift, was typically 1% from the measured one and at worst 35% (17 crystals), and the entropy, which lacks the spins' part, up to 22% too low (4)."}, "notes": ["The force constants are from frozen waves at 4 distinct wavevectors, on a superlattice that is at least 9 Å across.", "The LO–TO splitting is from Born charges and ε∞ found by perturbation theory with PBEsol+U, on the crystal as relaxed in PBEsol+U, with a U of 3.9 eV on Mn, so the longitudinal modes and the highest frequency are less sure than the rest.", "The optical frequencies at Γ are without the shift of the longitudinal modes.", "On a superlattice under 10 Å across the displacements may be off by 5% or more, since it has few of the long waves on which they rest.", "The sums over the modes are given whether or not the crystal survives to each temperature, and leave out anharmonicity, thermal expansion and the spins' part.", "An instability between the calculated wavevectors could be missed, as could a weak one to a uniform strain.", "The Debye temperature is that of a Debye spectrum with the same mean frequency, and can lie far from the usual one, which rests on the sound waves.", "The dispersion's lines are in the reciprocal axes of the conventional cell, and run from Γ up to the wave that doubles the primitive cell. A point with * is interpolated, which is least sure for the lowest branches, and can make a real mode imaginary. At ζ = 0 the longitudinal modes have their shift for that direction. On a superlattice under 10 Å across, a low mode with * can be off by half or more, as one was in our test of HfVGe.", "The remaining notes are on the crystal's structure and ground state.", "In our tests on five chlorides and bromides, the gap in r²SCAN with a U was up to 1.5 eV too narrow. We have tested no fluoride, whose gap may be several eV too narrow.", "r²SCAN+U can choose the wrong magnetic order, or give one to a crystal that really has none."], "caution": "The crystal's structure or ground state is in some doubt; see the notes after the results.", "structure": {"cell": {"a": 5.127, "c": 4.545}, "sites": [["Mg", "2c", "1/3", "2/3", 0], ["Mn", "1b", 0, 0, 0.5], ["F", "6k", 0.3454, 0, 0.2315]], "relaxed_in": "r²SCAN+U (U = 1.7 eV on Mn)", "starting_structure": "a calculated one from the Alexandria database"}, "values": {"has_imaginary_modes": false, "highest_frequency_cm-1": 585, "optical_frequencies_at_gamma_cm-1": [144, 174, 190, 190, 206, 206, 259, 259, 286, 298, 313, 313, 350, 350, 367, 367, 396, 397, 426, 426, 427, 465, 465, 474], "highest_longitudinal_frequency_at_gamma_cm-1": 585, "frequencies_at_zone_boundary_cm-1": {"L": [83, 113, 140, 142, 147, 186, 190, 202, 205, 211, 256, 259, 305, 312, 321, 334, 341, 346, 386, 414, 429, 444, 451, 455, 463, 498, 499], "M": [103, 121, 140, 150, 153, 162, 189, 216, 222, 243, 259, 265, 266, 301, 303, 321, 321, 356, 389, 401, 422, 427, 444, 445, 490, 502, 573], "A": [119, 119, 138, 138, 153, 181, 181, 204, 206, 256, 269, 269, 299, 300, 300, 312, 312, 384, 384, 384, 400, 431, 431, 476, 476, 477, 577]}, "dispersion_cm-1": {"(ζ, 0, 0)": {"ζ = 0": [0, 0, 0, 144, 174, 190, 190, 206, 238, 259, 260, 286, 298, 313, 313, 350, 356, 367, 367, 396, 397, 426, 427, 465, 465, 474, 585], "ζ = 1/4*": [63, 75, 122, 147, 152, 188, 196, 206, 206, 250, 260, 277, 283, 315, 317, 327, 333, 357, 381, 404, 421, 426, 427, 461, 478, 483, 580], "ζ = 1/2": [103, 121, 140, 150, 153, 162, 189, 216, 222, 243, 259, 265, 266, 301, 303, 321, 321, 356, 389, 401, 422, 427, 444, 445, 490, 502, 573]}, "(ζ, ζ, 0)": {"ζ = 0": [0, 0, 0, 144, 174, 190, 190, 206, 238, 259, 260, 286, 298, 313, 313, 350, 356, 367, 367, 396, 397, 426, 427, 465, 465, 474, 585], "ζ = 1/3*": [120, 120, 135, 135, 144, 166, 181, 227, 227, 257, 257, 277, 280, 280, 295, 317, 317, 344, 404, 404, 406, 422, 442, 442, 507, 507, 568], "ζ = 1/2": [103, 121, 140, 150, 153, 162, 189, 216, 222, 243, 259, 265, 266, 301, 303, 321, 321, 356, 389, 401, 422, 427, 444, 445, 490, 502, 573]}, "(0, 0, ζ)": {"ζ = 0": [0, 0, 0, 174, 187, 190, 190, 206, 206, 259, 259, 286, 306, 313, 313, 350, 350, 367, 367, 396, 397, 426, 426, 465, 465, 474, 576], "ζ = 1/4*": [69, 69, 99, 169, 169, 190, 196, 196, 201, 264, 264, 266, 307, 307, 308, 327, 327, 379, 379, 390, 399, 429, 429, 471, 471, 475, 577], "ζ = 1/2": [119, 119, 138, 138, 153, 181, 181, 204, 206, 256, 269, 269, 299, 300, 300, 312, 312, 384, 384, 384, 400, 431, 431, 476, 476, 477, 577]}}, "density_of_states": {"bin_width_cm-1": 40, "percent_of_modes": [0, 1, 6, 11, 9, 9, 8, 13, 9, 4, 13, 8, 5, 2, 2]}, "mean_frequency_cm-1": 302, "mean_frequency_by_element_cm-1": {"Mg": 357, "Mn": 194, "F": 301}, "debye_temperature_of_the_mean_frequency_K": 579, "widest_gap_cm-1": 0, "zero_point_energy_meV_per_atom": 56.1, "vibrational_free_energy_meV_per_atom": {"50 K": 56, "100 K": 55, "200 K": 46, "298 K": 28, "600 K": -63, "1000 K": -241}, "vibrational_entropy_J_per_K_mol_atoms": {"50 K": 0.9, "100 K": 4.3, "200 K": 13.1, "298 K": 20.6, "600 K": 36.3, "1000 K": 48.7}, "isochoric_heat_capacity_J_per_K_mol_atoms": {"50 K": 2.4, "100 K": 8.3, "200 K": 16.9, "298 K": 20.6, "600 K": 23.7, "1000 K": 24.5}, "isochoric_specific_heat_at_298_K_J_per_g_K": 0.852, "mean_on_site_force_constant_N_per_m": {"Mg": 211, "Mn": 147, "F": 117}, "rms_displacement_along_one_axis_at_298_K_Å": {"Mg": 0.083, "Mn": 0.081, "F": 0.097}, "rms_displacement_along_one_axis_at_0_K_Å": {"Mg": 0.051, "Mn": 0.044, "F": 0.06}, "rms_displacement_by_axis_at_298_K_Å": {"Mg": {"c": 0.094, "perpendicular to c": 0.077}, "Mn": {"c": 0.078, "perpendicular to c": 0.082}, "F": {"c": 0.101, "perpendicular to c": 0.094}}}, "ground_state": {"method": "r²SCAN+U", "program": "dft", "energy_above_hull_meV_per_atom": 23, "magnetic_order": "antiferromagnetic", "kind_of_order_is_decided_in_this_method": false}, "notes_on_the_results": {"notes": ["The zone's boundary is listed only where a wave doubles the cell. The softest mode there has 52% of its kinetic energy on Mn, 26% on F and 22% on Mg. Mn moves furthest.", "The spectrum has no gap wider than 6 cm⁻¹.", "The forces are those of its calculated antiferromagnetic order at 0 K.", "The remaining notes are on the crystal's structure and ground state.", "The magnetic order is undecided, since the lowest states are too close to rank with confidence.", "The gap depends on the order: in r²SCAN+U and on the same k-points, another state, with a net moment of 5.0 μB per formula unit, has a gap that is 0.42 eV narrower."]}, "run_times": {"this_property": ["r²SCAN+U single point (18 atoms, 48 k-points, spin-polarised): 13 s on 4 vCPUs (AMD EPYC).", "r²SCAN+U single point, 28 runs (spin-polarised): from 6 s (18 atoms, 48 k-points) to 16 s (36 atoms, 24 k-points) on 16 vCPUs (AMD EPYC), summing to 5.3 min.", "PBEsol+U single point, 2 runs (18 atoms, spin-polarised): 4 s (48 k-points) and 8 s (196 k-points) on 4 vCPUs (Intel Xeon 6975P-C).", "PBEsol+U relaxation (18 atoms, 48 k-points, spin-polarised, 6 steps): 6 s on 4 vCPUs (AMD EPYC 9R05).", "PBEsol+U single point with band energies, 2 runs (18 atoms, 196 k-points, spin-polarised): 14 s (bands at 3 k-points) and 15 s (bands at 51 k-points) on 4 vCPUs.", "PBEsol+U DFPT permittivity and Born charges with their ground state (18 atoms, 48 k-points, further k-points of its own for the field's response, spin-polarised): 16 s on 16 vCPUs (AMD EPYC).", "phonopy, phonon spectrum and thermal properties from given force constants (9 atoms): 4 s on 4 vCPUs (AMD EPYC).", "phonopy, phonon density of states from given force constants (9 atoms): 3 s on 4 vCPUs (AMD EPYC).", "phonopy, phonon dispersion from given force constants (9 atoms): 2 s on 4 vCPUs (AMD EPYC).", "Together these used 93 vCPU-minutes."]}}